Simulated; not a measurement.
{"formula": "ZnSnAs2", "space_group": "I-42d", "property": "Seebeck coefficient against doping and temperature", "of": {"carriers": "electrons"}, "method": {"name": "Boltzmann equation at a constant relaxation time, on r²SCAN's bands with spin–orbit coupling and without rVV10", "program": "The DFT code and BoltzTraP2 26.3.1", "known_error": "In our tests on 18 doped crystals with gaps under 1 eV in r²SCAN, it missed 76 measured coefficients by 24 μV/K in the median, and nine in ten by under 100."}, "notes": ["BoltzTraP2 interpolated the bands from 152 k-points that symmetry leaves distinct, and misses further points near the edges by about 1 meV.", "The undoped values hang on the gap, and the coefficient above all on the assumption that electrons and holes have the same relaxation time. At 300 K they hold only for a perfect crystal, since a real one's defects can outnumber so few carriers.", "Each mass is that of one parabolic band with as many electrons and the same conductivity or Seebeck coefficient. Those are of the electrons alone, and count the undoped crystal's own among them.", "The values without an axis are for grains of all orientations side by side.", "While one sign of carrier conducts, the coefficient depends on how the relaxation time changes with energy, and not on its length. The second set of values has scattering in proportion to the density of states, which in doped crystals missed measurements by more, nearly always falling short, and sometimes had the wrong sign.", "Doping only moves the Fermi level in the static crystal's bands, which is crude at 10²¹ per cm³. Phonon drag and polarons are left out, and whether the crystal can be so doped or so heated isn't calculated.", "The remaining notes are on the crystal's structure and ground state.", "The ground state's two gaps alone don't show whether spin–orbit coupling has inverted the bands."], "caution": "Some of these results are doubtful; see the notes after them.", "structure": {"cell": {"a": 5.84, "c": 11.715}, "sites": [["Zn", "4a", 0, 0, 0], ["Sn", "4b", 0, 0, 0.5], ["As", "8d", 0.2262, 0.25, 0.125]], "relaxed_in": "r²SCAN+rVV10", "starting_structure": "a measured one from the Crystallography Open Database"}, "values": {"net_doping_per_cm3": [1e+18, 1e+19, 1e+20, 1e+21], "seebeck_coefficient_microvolt_per_K": {"300 K": [-95, -36, null, null], "600 K": [-169, -80, null, null], "900 K": [-160, -148, null, null]}, "seebeck_coefficient_with_scattering_by_density_of_states_microvolt_per_K": {"300 K": [-38, 0, null, null], "600 K": [-92, -3, null, null], "900 K": [-107, -21, null, null]}, "seebeck_coefficient_by_axis_microvolt_per_K": {"a": {"300 K": [-96, -36, null, null], "600 K": [-169, -80, null, null], "900 K": [-161, -148, null, null]}, "c": {"300 K": [-95, -35, null, null], "600 K": [-168, -80, null, null], "900 K": [-158, -147, null, null]}}, "conductivity_over_relaxation_time_1e18_per_ohm_m_s": {"300 K": [0.63, 3.4, null, null], "600 K": [0.56, 3.2, null, null], "900 K": [0.79, 2.8, null, null]}, "conductivity_over_relaxation_time_by_axis_1e18_per_ohm_m_s": {"a": {"300 K": [0.64, 3.5, null, null], "600 K": [0.57, 3.3, null, null], "900 K": [0.8, 2.9, null, null]}, "c": {"300 K": [0.61, 3.3, null, null], "600 K": [0.54, 3.1, null, null], "900 K": [0.76, 2.7, null, null]}}, "undoped_seebeck_coefficient_microvolt_per_K": {"300 K": -392, "600 K": -189, "900 K": -131}, "undoped_seebeck_coefficient_with_scattering_by_density_of_states_microvolt_per_K": {"300 K": -442, "600 K": -200, "900 K": -130}, "undoped_seebeck_coefficient_by_axis_microvolt_per_K": {"a": {"300 K": -393, "600 K": -190, "900 K": -132}, "c": {"300 K": -389, "600 K": -186, "900 K": -128}}, "undoped_conductivity_over_relaxation_time_1e18_per_ohm_m_s": {"300 K": 0.0036, "600 K": 0.15, "900 K": 0.62}, "undoped_conductivity_over_relaxation_time_by_axis_1e18_per_ohm_m_s": {"a": {"300 K": 0.0037, "600 K": 0.15, "900 K": 0.63}, "c": {"300 K": 0.0035, "600 K": 0.15, "900 K": 0.6}}, "undoped_carriers_of_each_sign_per_cm3": {"300 K": 4000000000000000.0, "600 K": 2.3e+17, "900 K": 1.3e+18}, "fermi_level_above_the_conduction_band_bottom_eV": {"300 K": [0.1, 0.32, null, null], "600 K": [0.07, 0.3, null, null], "900 K": [0.06, 0.25, null, null]}, "conductivity_mass_in_electron_masses": {"300 K": [0.045, 0.082, null, null], "600 K": [0.053, 0.087, null, null], "900 K": [0.071, 0.1, null, null]}, "seebeck_mass_in_electron_masses": {"300 K": [0.034, 0.055, null, null], "600 K": [0.039, 0.065, null, null], "900 K": [0.056, 0.095, null, null]}, "highest_power_factor_over_relaxation_time_1e10_W_per_m_K2_s": {"300 K": 0.98, "600 K": 10, "900 K": 30}, "doping_at_that_power_factor_per_cm3": {"300 K": 3e+19, "600 K": 5e+19, "900 K": 8e+19}, "seebeck_coefficient_at_that_power_factor_microvolt_per_K": {"300 K": -37, "600 K": -107, "900 K": -159}, "with_a_coefficient_of_at_least_100_microvolt_per_K": {"highest_power_factor_over_relaxation_time_1e10_W_per_m_K2_s": {"300 K": 0.59}, "doping_at_that_power_factor_per_cm3": {"300 K": 5e+17}, "seebeck_coefficient_at_that_power_factor_microvolt_per_K": {"300 K": -132}}, "gap_of_these_bands_eV": 0.29}, "ground_state": {"method": "r²SCAN+rVV10", "program": "dft", "energy_above_hull_meV_per_atom": 0, "magnetic_order": "none"}, "notes_on_the_results": {"notes": ["The undoped crystal's own electrons and holes change the coefficient by 10 μV/K or more up to 10¹⁸ per cm³ at 900 K, and the second set's often at heavier doping and lower temperature too. Those values hang on the gap, and on giving electrons and holes the same relaxation time. r²SCAN usually makes a gap too narrow. HSE06 gives these bands a gap of 0.71 eV.", "The bands have a gap of 0.29 eV, against a gap of 0.39 eV without spin–orbit coupling.", "Within 0.3 eV of their bottom, the conduction bands have minima at Γ (one valley).", "A null Seebeck coefficient at one doping is where the Fermi level would lie over 0.5 eV beyond the gap, which wasn't calculated.", "The highest power factor is sought among the dopings of 10¹⁷ to 10²¹ per cm³ that give the coefficient the carriers' own sign, and leave the Fermi level within 0.5 eV of the gap. At 300, 600 and 900 K it is still rising at one of those limits. At 300 K its coefficient is under 100 μV/K in size, so the carriers' own conduction of heat would leave a poor thermoelectric.", "The remaining notes are on the crystal's structure and ground state.", "In r²SCAN+rVV10, a gap as narrow as this crystal's is often half the real one, or less."]}, "run_times": {"this_property": ["r²SCAN single point, 2 runs (8 atoms): 10 s (75 k-points) and 15 s (200 k-points) on 4 vCPUs (Intel Xeon).", "r²SCAN single point with band energies, 3 runs (8 atoms, 147 k-points): from 10 s (bands at 3 k-points) to 28 s (bands at 70 k-points) on 4 vCPUs (Intel Xeon), summing to 50 s.", "r²SCAN+SOC single point with band energies, 4 runs (8 atoms, 5×5×5 k-mesh): from 23 s (bands at 12 k-points) to 41 s (bands at 78 k-points) on 16 vCPUs (AMD EPYC), summing to 2.2 min.", "BoltzTraP2, band interpolation and Boltzmann transport (8 atoms, 14 bands, 152 irreducible k-points): 11 s on 4 vCPUs (AMD EPYC).", "BoltzTraP2, band interpolation and search for valleys (8 atoms, 14 bands, 152 irreducible k-points): 10 s on 4 vCPUs (AMD EPYC).", "Together these used 41 vCPU-minutes."]}}